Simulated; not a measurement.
{"formula": "Tl2InNpI6", "space_group": "R3", "property": "Bader charges", "method": {"name": "r²SCAN+U (U = 1 eV on Np), with Bader's analysis of the density", "program": "our DFT code", "known_error": "In our tests on over 100 crystals, our DFT code's and VASP's mean charges of an element differed by 0.01 e in the median, and by about 0.3 e at most, in perchlorates, where our DFT code's match a calculation with all the electrons."}, "notes": ["A Bader charge is not an oxidation state: in a salt it's usually smaller, and in an alloy it also counts how the atoms share the space.", "Our own script averages the atoms' charges, and gives any maximum of the density on a bond between two like atoms of a non-metal or metalloid to those atoms.", "The values leave out spin–orbit coupling.", "The remaining notes are on the crystal's structure and ground state.", "The ground state's moments on neptunium are the spins alone, without the orbital moments that spin–orbit coupling brings. The real moments on neptunium, and their order, may be quite different, or they may vanish.", "r²SCAN+U can choose the wrong magnetic order, or give one to a crystal that really has none."], "caution": "The crystal's structure or ground state is in some doubt; see the notes after the results.", "values": {"mean_charges_e": {"Tl": 0.64, "In": 0.68, "Np": 1.85, "I": -0.63}, "mean_basin_volumes_Å3": {"Tl": 35.3, "In": 33.2, "Np": 23.9, "I": 54.2}}, "structure": {"cell": {"a": 8.619, "c": 22.488}, "sites": [["Tl", "3a", 0, 0, 0], ["Tl", "3a", 0, 0, 0.4879], ["In", "3a", 0, 0, 0.1954], ["Np", "3a", 0, 0, 0.6875], ["I", "9b", 0.0123, 0.3903, 0.4317], ["I", "9b", 0.053, 0.6797, 0.267]], "relaxed_in": "r²SCAN+U (U = 1 eV on Np)", "starting_structure": "a calculated one from the Alexandria database"}, "ground_state": {"method": "r²SCAN+U", "program": "our DFT code", "energy_above_hull_meV_per_atom": 23, "magnetic_order": "ferromagnetic", "kind_of_order_is_decided_in_this_method": false}, "notes_on_the_results": {"notes": ["The basins leave out 6% of the cell, where the density is under 0.001 electrons per bohr³.", "The remaining notes are on the crystal's structure and ground state.", "The magnetic order is undecided, since the lowest states are too close to rank with confidence. The spins lie 8.6 Å or more apart and hardly couple, so they would be paramagnetic at all but the lowest temperatures.", "The gap depends on the order: in r²SCAN+U and on the same k-points, another state, with opposed spins and no net moment, has a gap that is 0.11 eV wider."]}, "run_times": {"this_property": ["Our DFT code, r²SCAN+U single point with Bader charges (10 atoms, 128 k-points, spin-polarised): 98 s on 16 vCPUs (Intel Xeon)."]}}